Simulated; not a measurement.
{"formula": "NdScO3", "space_group": "Pnma", "property": "Bader charges", "method": {"name": "r²SCAN, with Bader's analysis of the density", "program": "our DFT code", "known_error": "In our tests on ten compounds of lanthanides with 4f in the core, our DFT code's charge on the lanthanide was 0.03 to 0.08 e higher than VASP's, and no other element's differed by more."}, "notes": ["A Bader charge is not an oxidation state: in a salt it's usually smaller, and in an alloy it also counts how the atoms share the space.", "Our own script averages the atoms' charges, and gives any maximum of the density on a bond between two like atoms of a non-metal or metalloid to those atoms.", "The remaining notes are on the crystal's structure and ground state.", "Nd is calculated as trivalent, with its 4f electrons held in the core, so their moment and levels are left out. Its PAW file is pslibrary's, regenerated with an added f projector that was set by agreement with VASP.", "The gap in r²SCAN is usually too narrow, but the 4f levels that are left out, above all Pr's and Tb's, can really lie inside a wide gap, and make the real one narrower still."], "structure": {"cell": {"a": 5.8, "b": 8.019, "c": 5.578}, "sites": [["Nd", "4c", 0.0565, 0.25, 0.4844], ["Sc", "4a", 0, 0, 0], ["O", "4c", 0.4603, 0.25, 0.6081], ["O", "8d", 0.2001, 0.5571, 0.699]], "relaxed_in": "r²SCAN", "starting_structure": "a measured one from the Crystallography Open Database"}, "values": {"mean_charges_e": {"Nd": 2.18, "Sc": 2.07, "O": -1.42}, "mean_basin_volumes_Å3": {"Nd": 16.3, "Sc": 8.1, "O": 13.5}}, "ground_state": {"method": "r²SCAN", "program": "our DFT code", "energy_above_hull_meV_per_atom": 0, "magnetic_order_without_4f_moments": "none"}, "run_times": {"this_property": ["Our DFT code, r²SCAN single point with Bader charges (20 atoms, 150 k-points): 28 s on 4 vCPUs (AMD EPYC)."]}}